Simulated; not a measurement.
{"formula": "LuAg2ScO4", "space_group": "P-3m1", "property": "electric field gradients and quadrupole couplings", "method": {"name": "r²SCAN", "program": "dft", "known_error": "In our tests on 74 crystals, 83 quadrupole couplings of various elements lay typically 10% from the measured ones, and within 25% four times in five, though small ones can be far off."}, "notes": ["The gradients are for atoms at rest. Vzz is the tensor's principal value of largest size. A coupling is the size of eQVzz/h, for the isotope's tabulated quadrupole moment Q (Stone, IAEA, INDC(NDS)-0833, 2021). A site's number counts its element's sites in the structure's order.", "Spin–orbit coupling is left out, which can move the gradients at and beside Lu. In our tests it moved some heavy elements' by next to nothing, and Bi's in Bi₂Se₃ by over half.", "The remaining notes are on the crystal's structure and ground state.", "r²SCAN puts Cu's and Ag's filled d levels too high, so such a compound's gap is typically 0.8 to 1.5 eV too narrow, and can close."], "structure": {"cell": {"a": 3.302, "c": 12.443}, "sites": [["Ag", "2d", "1/3", "2/3", 0.2545], ["Lu", "1a", 0, 0, 0], ["Sc", "1b", 0, 0, 0.5], ["O", "2d", "1/3", "2/3", 0.0879], ["O", "2d", "1/3", "2/3", 0.4209]], "relaxed_in": "r²SCAN", "starting_structure": "a calculated one from the Open Quantum Materials Database"}, "values": {"sites": {"Ag": {"Vzz_1e21_V_per_m2": -19.7, "asymmetry": 0.0}, "Lu": {"Vzz_1e21_V_per_m2": 16.6, "asymmetry": 0.0, "isotope": "175Lu", "quadrupole_coupling_size_MHz": 1400, "highest_NQR_line_MHz": 300}, "Sc": {"Vzz_1e21_V_per_m2": 4.73, "asymmetry": 0.0, "Vzz_axis": "along c", "isotope": "45Sc", "quadrupole_coupling_size_MHz": 25.2, "highest_NQR_line_MHz": 5.39}, "O1": {"Vzz_1e21_V_per_m2": 5.87, "asymmetry": 0.0, "isotope": "17O", "quadrupole_coupling_size_MHz": 3.64, "highest_NQR_line_MHz": 1.09}, "O2": {"Vzz_1e21_V_per_m2": 5.31, "asymmetry": 0.0, "isotope": "17O", "quadrupole_coupling_size_MHz": 3.29, "highest_NQR_line_MHz": 0.987}}}, "ground_state": {"method": "r²SCAN", "program": "dft", "energy_above_hull_meV_per_atom": 18, "magnetic_order": "none"}, "run_times": {"this_property": ["r²SCAN single point with electric field gradients (8 atoms, 363 k-points): 17 s on 4 vCPUs (Intel Xeon)."]}}